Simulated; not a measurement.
{"fragment": "SiH3SiHSiH3", "formula": "Si3H7", "face": "HfSi(210)", "about": "Part of a network of reactions for the thermal atomic layer deposition of HfSi on itself. The slab was cut from the crystal at rev-vdW-DF2's lattice (a = 6.878, b = 3.778, c = 5.234 Å), and is 6.0 Å thick, with its lowest 42% of atoms held and Si outermost. In rev-vdW-DF2 it had the lowest surface energy of 39 endings of 9 low-index faces that aren't polar, each in its smallest cell, at chemical potentials midway between those of the film's equilibria with its two neighbouring solids. In rev-vdW-DF2's tests of this slab with Cl, CO and an adatom, a finer k-mesh than the energies' moved an energy of adsorption by up to 0.004 eV (0.2%), a wider cell (where the site was the same) by 0.009 eV (0.5%), and more held layers by 0.07 eV (4.1%), where the percentages are of those energies' mean size.", "method": "Plane-wave PAW DFT. rev-vdW-DF2 made the structures and vibrations, from starts that learned potentials proposed, and r²SCAN+rVV10, optB88-vdW and RPBE are single points on those structures. optB88-vdW is close kin to rev-vdW-DF2, so their agreement shows little, and RPBE has no dispersion, so it binds large fragments too weakly. A star marks what is adsorbed. Each fragment is alone in its cell on a clean face, where a film that grows is crowded and rough. Energies are electronic, with no zero-point energy unless they say so. The slab is Hf24Si24, with its lowest 20 atoms held, in a cell of 1.07 nm² by 25 Å, with a dipole correction. Its k-mesh is 2×2 shifted for structures and 3×3 for energies, which are extrapolated from a Gaussian smearing of 0.2 eV. Each energy had a search for lower electronic states. rev-vdW-DF2's also tested for a magnet, and the other methods have spin only where it found one. Free molecules and solids were relaxed in rev-vdW-DF2 too, in cells and meshes of their own, and each method has one cutoff for them and the slab. Atoms count as bonded within 1.22 times the sum of their covalent radii plus 0.1 Å, and hollows of different stacking aren't told apart. Wavenumbers are with the slab held still, so by the reduced mass the stretch of a bond to one of its atoms is too low, by up to about half where that atom is much the lighter.", "search": "The learned potential PET-MAD relaxed 112 starts, which were made by docking it at random sites. It then tried 64 changes to the lowest. Another learned potential relaxed 144 more starts. DFT relaxed 5 of the proposed structures.", "known_errors": ["Against 9 binding energies of H, O and small molecules on Ru, Rh and Ir, derived from measurements, the mean absolute error was 0.33 eV (29% of the mean size) in rev-vdW-DF2, 0.49 (43%) in r²SCAN+rVV10, 0.33 (29%) in optB88-vdW and 0.29 (25%) in RPBE. In rev-vdW-DF2, all of them were too strong. RPBE's error is mostly that of NH₃ and two alkanes, which it binds too weakly or not at all. In rev-vdW-DF2, 7 differences between them of over 0.2 eV (0.61 on average) were 25% off, and 100% had the right sign. So rev-vdW-DF2 missed our pass mark (0.2 eV and 25%, with differences under 50% off and 85% right in sign). Trends between faces are barely tested. No measured case had a halogen, a precursor or a large ligand, or was on Mo or a compound.", "A random 75 early fragments were searched again, about three times as hard and from another seed. In rev-vdW-DF2 that found a state over 0.1 eV lower (3% of a mean formation energy) in 6 of them, by at most 0.8 eV. The larger ones among them had had about 50 to 65 starts on PET-MAD, where later ones have 112."], "first_starts_that_became_something_else_on_PET-MAD": {"SiH3SiHSiH2* + H*": 2, "SiH3SiH* + SiH3*": 1}, "formation_energy_eV": {"reaction": "3 SiH4(g) → SiH3SiHSiH3* + 2.5 H2(g)", "rev-vdW-DF2": -2.21, "r²SCAN+rVV10": -2.25, "optB88-vdW": -1.96, "RPBE": -0.8, "range": "1.45 eV, 80% of their mean size (0.29 eV without RPBE)", "signs": "agree"}, "in_rev-vdW-DF2": {"bonded": "Si to 2 Hf and 1 Si; H to 1 Hf (×3); Si to 3 Hf and 1 Si; Si to 1 Hf", "bonds_to_the_slab_Å": {"Si1–Hf(s)": [2.82, 2.84], "Si1–Si(s)": [2.89], "H4–Hf(s)": [2.01], "Si5–Si(s)": [2.51], "Si5–Hf(s)": [2.56, 2.87, 3.32], "H6–Hf(s)": [2.11], "Si7–Hf(s)": [3.16], "H10–Hf(s)": [2.1]}, "own_bonds_Å": {"Si1–H2": 1.5, "Si1–H3": 1.51, "Si1–H4": 1.64, "Si1–Si5": 2.65, "Si5–H6": 1.62, "Si5–Si7": 2.32, "Si7–H8": 1.49, "Si7–H9": 1.49, "Si7–H10": 1.56}, "bader_charge_e": -0.93, "bader_charges_e": {"Si1": 1.53, "Si5": 0.21, "Si7": 1.85}, "work_function_eV": {"clean": 4.4, "with_it": 4.37}, "d_band_centre_of_the_bonded_atoms_when_clean_eV": 1.39, "largest_move_of_a_slab_atom_Å": 0.16, "wavenumbers_cm-1": "70 110 128 160 170 234 250 261 276 415 458 462 481 518 594 652 761 776 881 891 970 1078 1264 1434 1449 1790 2044 2063 2144 2164", "poses_and_their_eV_above_it_on_the_structures_mesh": [["Si to 2 Hf and 1 Si; H to 1 Hf (×3); Si to 3 Hf and 1 Si; Si to 1 Hf", 0.0], ["Si to 2 Hf; H to 1 Hf (×3); Si to 2 Hf and 1 Si", 0.08], ["Si to 2 Hf and 1 Si; H to 1 Hf (×3); Si to 3 Hf and 1 Si; Si to 1 Hf", 0.11], ["Si to 2 Hf and 1 Si; H to 1 Hf (×2); Si to 2 Hf", 0.12], ["Si to 2 Hf; H to 1 Hf (×4); Si to 1 Hf and 1 Si; Si to 2 Hf and 1 Si", 0.24]], "structure_Å": "Si1 0.00 0.00 1.67; H2 -0.34 1.23 2.48; H3 0.07 -1.13 2.67; H4 1.61 0.28 1.61; Si5 -2.39 -1.06 1.23; H6 -2.23 -2.63 1.59; Si7 -4.03 -0.08 2.55; H8 -3.45 0.65 3.71; H9 -5.19 -0.91 2.97; H10 -4.63 1.10 1.73; Hf(s) -1.22 -0.15 -0.87; Hf(s) 2.00 0.07 -0.35; Si(s) 0.43 -2.25 -0.09; Si(s) -3.76 -1.38 -0.86; Hf(s) -4.27 1.19 -0.34; Hf(s) -1.93 -3.42 -0.34"}, "run_times": ["a search for a fragment's poses with the learned potential PET-MAD (58 atoms): 342 s on 16 vCPUs (AMD EPYC).", "relaxations with a learned potential, and not DFT (58 atoms): 20 s on one shared H100.", "rev-vdW-DF2 relaxation of a slab, 6 runs (48 to 58 atoms): 69 to 157 s each on 16 vCPUs (AMD EPYC, Intel Xeon).", "rev-vdW-DF2 single point on a slab, with a search for lower electronic states, 4 runs (48 to 58 atoms): 46 to 369 s each on 16 vCPUs (AMD EPYC, Intel Xeon).", "r²SCAN+rVV10 single point on a slab, with a search for lower electronic states, 2 runs (48 to 58 atoms): 94 to 140 s each on 16 vCPUs (AMD EPYC, Intel Xeon).", "optB88-vdW single point on a slab, with a search for lower electronic states, 2 runs (48 to 58 atoms): 55 to 117 s each on 16 vCPUs (Intel Xeon).", "RPBE single point on a slab, with a search for lower electronic states, 2 runs (48 to 58 atoms): 33 to 47 s each on 16 vCPUs (AMD EPYC, Intel Xeon).", "rev-vdW-DF2 force constants of an adsorbate by finite differences in the DFT code, 2 runs (58 atoms): 362 to 453 s each on 16 vCPUs (AMD EPYC, Intel Xeon)."]}